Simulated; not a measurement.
{"formula": "YInBi", "space_group": "I4/mmm", "property": "relaxed structure and formation energy", "method": {"name": "r²SCAN+rVV10", "program": "dft"}, "notes": ["A learned potential took the relaxation's first steps, and DFT finished it. No distortion of lower symmetry was looked for, except any that an order of spins or orbitals brings, so the crystal may be unstable against one.", "The hull is built from a list of measured and predicted phases of these elements, in the same method. Most of those were relaxed by a learned potential and then loosely by DFT, which in a few left the potential's cell as it was.", "In our tests the cohesive energies of 22 transition metals missed by 0.4 eV per atom on average, and a compound carries its elements' errors in proportion.", "Without spin–orbit coupling, which lowers free atoms of Tl, Pb, Bi and Po, the cohesive energy is too high.", "The states at the Fermi level are averaged over about 0.1 eV.", "The formation energy is relative to hcp Y (ferromagnetic in r²SCAN+rVV10, unlike the real metal; the moments lower that metal by about 40 meV per Y atom), fcc In and rhombohedral Bi.", "Our list of phases has no other structure of this formula, so none was compared."], "values": {"formation_energy_eV_per_atom": -0.639, "energy_above_hull_meV_per_atom": 121, "cohesive_energy_eV_per_atom": 3.82, "band_gap_eV": 0.0, "states_at_fermi_level_per_eV_per_atom": 0.46, "unenhanced_sommerfeld_coefficient_mJ_per_K2_per_mol_of_atoms": 1.08, "density_g_per_cm3": 8.13, "volume_Å3_per_atom": 28.1, "magnetic_order": "none", "formation_energy_with_spin_orbit_eV_per_atom": -0.637, "band_gap_with_spin_orbit_eV": 0.0, "states_at_fermi_level_with_spin_orbit_per_eV_per_atom": 0.49, "dimensions_of_bonding": 3, "is_polar": false, "nearest_neighbours_Å": {"Y–Bi": 3.19, "Y–In": 3.21}, "neighbours": {"Y": "5 Bi (1 at 3.19 and 4 at 3.27 Å) and 4 In at 3.21 Å", "In": "4 Y at 3.21 Å, 4 In at 3.25 Å and 4 Bi at 3.44 Å [cuboctahedron]", "Bi": "5 Y (1 at 3.19 and 4 at 3.27 Å) and 4 In at 3.44 Å"}, "lowest_mixture_of_other_formulas": [{"formula": "YBi", "space_group": "Fm-3m", "share_of_atoms": 0.667, "formation_energy_eV_per_atom": -1.141, "structure_is_from": "the Materials Project"}, {"formula": "In", "share_of_atoms": 0.333}], "energy_above_that_mixture_meV_per_atom": 121}, "structure": {"cell": {"a": 4.596, "c": 15.966}, "sites": [["Y", "4e", 0, 0, 0.14], ["In", "4c", 0, 0.5, 0], ["Bi", "4e", 0, 0, 0.3395]], "relaxed_in": "r²SCAN+rVV10", "before_relaxation": {"source": "a calculated one from the Alexandria database", "space_group": "I4/mmm", "cell": {"a": 4.625, "c": 16.257}, "sites": [["Y", "4e", 0, 0, 0.1404], ["In", "4c", 0, 0.5, 0], ["Bi", "4e", 0, 0, 0.3386]]}}, "notes_on_the_results": {"notes": ["The values with spin–orbit coupling rest on a further run, with no atom moved. All the others leave it out. The coupling's change in the states at the Fermi level is only rough, above all near a band's edge, since its tetrahedra aren't corrected for the bands' curvature.", "No lower state came from starting with parallel or opposed spins."], "on_the_method": {"known_error": "On compounds with a large volume per atom in our tests, it missed measured formation enthalpies by 0.06 eV per atom and volumes by 1.7% on average. Its competing phases and elements may have used any of our builds. Put on one zero, their energies agreed within 0.13 meV per atom in nine of ten, but about one magnetic run in fifty ended in another state."}}, "run_times": {"relaxation_and_ground_state": ["The learned potential PET-MAD, first guess at the structure, which DFT may not use (6 atoms): 13 s on 4 vCPUs (Intel Xeon).", "r²SCAN+rVV10 single point, 8 runs (6 atoms): from 4 s (243 k-points, light settings) to 11 s (512 k-points) on 4 vCPUs, summing to 54 s.", "r²SCAN+rVV10 single point, 4 runs (12 atoms, 128 k-points, spin-polarised, light settings): 5 to 8 s each on 16 vCPUs (AMD EPYC), summing to 25 s.", "r²SCAN+rVV10 relaxation (6 atoms, 243 k-points, 5 steps): 12 s on 4 vCPUs (AMD EPYC).", "r²SCAN+rVV10 relaxation (6 atoms, 512 k-points, 5 steps): 9 s on 16 vCPUs (AMD EPYC).", "r²SCAN+rVV10 single point with band energies (6 atoms, 288 k-points, bands at 128 k-points): 5 s on 16 vCPUs (AMD EPYC).", "r²SCAN+rVV10 single point with density of states (6 atoms, 147 k-points, 1,176-point k-mesh for the density of states): 14 s on 4 vCPUs (Intel Xeon).", "r²SCAN+rVV10+SOC single point with density of states (6 atoms, 147 k-points, 1,176-point k-mesh for the density of states): 8 s on 16 vCPUs (AMD EPYC).", "Together these used 19 vCPU-minutes."]}}